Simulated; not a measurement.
{"formula": "CaLa4Al5", "space_group": "P4/mmm", "property": "relaxed structure and formation energy", "method": {"name": "r²SCAN", "program": "dft", "known_error": "On alloys and other crystals with few anions or none in our tests, it missed measured formation enthalpies by 0.05 eV per atom and volumes by 1.5% on average. Its competing phases and elements may have used any of our builds. Put on one zero, their energies agreed within 0.13 meV per atom in nine of ten, but about one magnetic run in fifty ended in another state."}, "notes": ["The hull is built from a list of measured and predicted phases of these elements, in the same method. Most of those were relaxed by a learned potential and then loosely by DFT, which in a few left the potential's cell as it was.", "The states at the Fermi level are averaged over about 0.1 eV.", "A label such as La1 counts that element's sites, in the structure's order.", "The formation energy is relative to fcc Ca, double hcp La and fcc Al.", "Our list of phases has no other structure of this formula, so none was compared."], "caution": "Some of these results are doubtful; see the notes after them.", "structure": {"cell": {"a": 3.752, "c": 19.378}, "sites": [["Ca", "1a", 0, 0, 0], ["La", "2g", 0, 0, 0.1948], ["La", "2g", 0, 0, 0.3987], ["Al", "1d", 0.5, 0.5, 0.5], ["Al", "2h", 0.5, 0.5, 0.0902], ["Al", "2h", 0.5, 0.5, 0.2968]], "relaxed_in": "r²SCAN", "before_relaxation": {"source": "a guess, made by putting other elements into a known structure and scaling its cell", "space_group": "P4/mmm", "cell": {"a": 3.734, "c": 18.836}, "sites": [["Ca", "1a", 0, 0, 0], ["La", "2g", 0, 0, 0.2101], ["La", "2g", 0, 0, 0.4039], ["Al", "1d", 0.5, 0.5, 0.5], ["Al", "2h", 0.5, 0.5, 0.118], ["Al", "2h", 0.5, 0.5, 0.3082]]}}, "values": {"formation_energy_eV_per_atom": -0.335, "energy_above_hull_meV_per_atom": 112, "cohesive_energy_eV_per_atom": 3.91, "band_gap_eV": 0.0, "states_at_fermi_level_per_eV_per_atom": 0.56, "unenhanced_sommerfeld_coefficient_mJ_per_K2_per_mol_of_atoms": 1.31, "density_g_per_cm3": 4.45, "volume_Å3_per_atom": 27.28, "magnetic_order": "none", "dimensions_of_bonding": 3, "is_polar": false, "nearest_neighbours_Å": {"Ca–Al": 3.18, "La–Al": 3.3}, "neighbours": {"Ca": "8 Al at 3.18 Å, 4 Ca at 3.75 Å and 2 La at 3.77 Å", "La1": "8 Al (4 at 3.31 and 4 at 3.34 Å), 5 La (4 at 3.75 and 1 at 3.95 Å) and 1 Ca at 3.77 Å", "La2": "8 Al (4 at 3.30 and 4 at 3.31 Å) and 6 La (4 at 3.75, 1 at 3.93 and 1 at 3.95 Å)", "Al1": "8 La at 3.30 Å", "Al2": "4 Ca at 3.18 Å and 4 La at 3.34 Å", "Al3": "8 La at 3.31 Å"}, "shortest_distances_of_other_pairs_Å": {"Al–Al": 3.5}, "lowest_mixture_of_other_formulas": [{"formula": "LaAl", "space_group": "Cmcm", "share_of_atoms": 0.4, "formation_energy_eV_per_atom": -0.466, "structure_is_from": "the Materials Project"}, {"formula": "LaAl2", "space_group": "Fd-3m", "share_of_atoms": 0.3, "formation_energy_eV_per_atom": -0.541, "structure_is_from": "the Materials Project"}, {"formula": "CaLaAl", "space_group": "P6_3/mmc", "share_of_atoms": 0.3, "formation_energy_eV_per_atom": -0.328, "structure_is_from": "OQMD"}], "energy_above_that_mixture_meV_per_atom": 112}, "notes_on_the_results": {"notes": ["DFT reaches this structure both by itself and after a learned potential has taken the relaxation's first steps. No distortion of lower symmetry was looked for, except any that an order of spins or orbitals brings, so the crystal may be unstable against one.", "The crystal's relaxation moved far from the starting structure.", "No lower state came from starting with parallel or opposed spins."]}, "run_times": {"relaxation_and_ground_state": ["The learned potential PET-MAD, first guess at the structure, which DFT may not use (10 atoms): 17 s on 4 vCPUs (AMD EPYC).", "r²SCAN single point, 11 runs (10 atoms): from 10 s (128 k-points, light settings) to 31 s (128 k-points, spin-polarised, light settings) on 4 vCPUs (AMD EPYC), summing to 3.2 min.", "r²SCAN single point, 5 runs (20 atoms, spin-polarised, light settings): from 9 s (64 k-points) to 16 s (98 k-points) on 16 vCPUs (AMD EPYC), summing to 56 s.", "r²SCAN relaxation, 4 runs (10 atoms): from 7 s (144 k-points, 2 steps) to 29 s (144 k-points, spin-polarised, 11 steps) on 16 vCPUs (AMD EPYC), summing to 76 s.", "r²SCAN relaxation (10 atoms, 50 k-points, 6 steps): 18 s on 4 vCPUs (AMD EPYC).", "r²SCAN single point with band energies (10 atoms, 162 k-points, bands at 100 k-points): 12 s on 16 vCPUs (AMD EPYC).", "Together these used 54 vCPU-minutes."]}}